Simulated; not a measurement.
{"formula": "MgSi2B12", "space_group": "Pnma", "property": "point defect", "of": {"defect": "P on Si's site", "site": ["Si", "4c", 0.4155, 0.25, 0.1012]}, "method": {"name": "DD-RSH-CAM supercell at one k-point, with the atoms held where r²SCAN left them after a search in PBEsol, and corrected for its size", "program": "VASP 6.6.1, with our DFT code for the band gap and the permittivities, and pydefect 0.10.1 for the correction", "known_error": "Seventeen donors' levels were 0.19 eV from measured ones on average, but the six deeper than 0.1 eV were 0.4 off and the worst 1.7."}, "notes": ["Charges from +1 to −1 were calculated, in a supercell of 120 atoms whose images lie 10.4 Å apart. There, at one mean-value k-point, away from Γ, VASP relaxed twelve defect structures with PBEsol, and then, with r²SCAN, the best at each charge that the defect held. A relaxation stops, often at its first step in the second functional, once it is predicted to gain under 4 meV more in the first or 8 meV in the second, and that gain is counted. One that runs out of steps may have up to 50 meV left. The size correction (after Kumagai and Oba) uses a static permittivity of 9.2 to 11.9 by axis. Of two sites it is on the one that is lowest at a charge of +1, by 0.04 eV in PBEsol. Its other charges were started only there, and on another site its levels may differ.", "Only the nearest neighbours are listed, so longer bonds may be left out.", "A shallow level's depth isn't the hybrid's own, since the model takes its mass and permittivity from the study in r²SCAN.", "The remaining notes are on the crystal's structure and ground state.", "The gap in r²SCAN is typically 20 to 30% too narrow, by our tests."], "caution": "Some of these results are doubtful; see the notes after them.", "structure": {"cell": {"a": 11.003, "b": 6.113, "c": 8.377}, "sites": [["Mg", "4c", 0.0709, 0.25, 0.1589], ["Si", "4c", 0.0817, 0.25, 0.8679], ["Si", "4c", 0.4155, 0.25, 0.1012], ["B", "4c", 0.1007, 0.25, 0.4454], ["B", "4c", 0.1534, 0.25, 0.6487], ["B", "4c", 0.3526, 0.25, 0.3454], ["B", "4c", 0.403, 0.25, 0.5569], ["B", "8d", 0.1693, 0.5148, 0.9668], ["B", "8d", 0.1728, 0.017, 0.5301], ["B", "8d", 0.2082, 0.5919, 0.1662], ["B", "8d", 0.213, 0.091, 0.3335]], "relaxed_in": "r²SCAN", "starting_structure": "a measured one from the Crystallography Open Database"}, "values": {"host_band_gap_eV": 2.74, "stable_charges": [1, 0], "transition_levels": [{"charges": "+1/0", "above_valence_band_eV": 2.65, "below_conduction_band_eV": 0.09, "kind": "shallow donor"}]}, "ground_state": {"method": "r²SCAN", "program": "our DFT code", "energy_above_hull_meV_per_atom": 0, "magnetic_order": "none"}, "notes_on_the_results": {"notes": ["VASP then ran DD-RSH-CAM on two of the defect's structures and on the perfect cell, with the atoms held. Those are the states that were stable in r²SCAN or might become so, and the hybrid hasn't tested any other charge. The valence-band top is the perfect cell's highest level, moved by r²SCAN's step from its k-point to the true top, and the gap of 2.7 eV is DD-RSH-CAM's by our DFT code. DD-RSH-CAM's share of exact exchange falls from 100% at short range to 13% at long range, which is the inverse of the crystal's electronic permittivity, and is half way between at 0.3 Å.", "As the Fermi level rises through the gap, the defect's charge goes from +1 to 0. (+1/0) is shallow: no deeper state of its electron was found, and a hydrogen-like model with a calculated band mass of 0.69 free-electron masses binds it by roughly 0.093 eV. No negative state was found to be stable in the gap.", "Counting from the valence-band top, the study from r²SCAN's energies, in HSE06's gap of 2.6 eV, has (+1/0) shallow, about 0.093 eV from the conduction-band bottom by a hydrogen-like model.", "At a charge of +1, it has 4 B at 1.97 to 2.11 Å, where Si had 4 B at 1.99 to 2.16 Å.", "In DD-RSH-CAM some of the charge is in a band at a charge of 0, so that state is left out.", "At a charge of −1 the extra electrons spread widely from each of the search's usual starting structures that settled in PBEsol, whose conduction band lies too low. So four distorted starting structures were relaxed again at a k-point where that band lies 0.43 eV higher. The lowest structure that kept those electrons localised was relaxed in r²SCAN at the usual k-point, and kept them there too.", "These further numbers aren't settled. A state at a charge of 0 isn't counted, since some of the charge is in a band. If it is counted, then by DD-RSH-CAM's own states, at +1 and 0, (+1/0) lies 0.01 eV below the conduction-band bottom. The energy of so spread an electron depends on the cell. At its one k-point, the perfect crystal's lowest empty level lies 0.45 eV above the conduction-band bottom, and the electron gains up to 0.22 eV by exchange with itself."]}, "run_times": {"this_property": ["Our DFT code, r²SCAN DFPT permittivity and Born charges with their ground state (60 atoms, 36 k-points, further k-points of its own for the field's response): 50 s on 16 vCPUs (AMD EPYC).", "Our DFT code, RPA@r²SCAN dielectric matrix at one q-point with its ground state (60 atoms, 2 k-points, 2,350 empty bands, 100 eV screening cutoff): 4.0 min on 16 vCPUs (Intel Xeon).", "Our DFT code, DD-RSH-CAM single point (60 atoms, 16 k-points): 2.4 min on 32 vCPUs (Intel Xeon).", "Our DFT code, DD-RSH-CAM's screened stand-in single point with band energies (60 atoms, 16 k-points, bands at 4 k-points): 3.3 min on 32 vCPUs (Intel Xeon).", "Our DFT code, r²SCAN single point (60 atoms, 16 k-points): 11 s on 4 vCPUs (AMD EPYC).", "Our DFT code, HSE06 single point with band energies (60 atoms, 16 k-points, bands at 4 k-points): 3.1 min on 32 vCPUs (AMD EPYC).", "Our DFT code, r²SCAN single point with band energies (60 atoms, 54 k-points, bands at 4 k-points): 25 s on 16 vCPUs (Intel Xeon).", "Our DFT code, r²SCAN DFPT Γ-point phonons, permittivity and Born charges with their ground state (60 atoms, 36 k-points, further k-points of its own for the field's response): 2.7 min on 16 vCPUs (Intel Xeon).", "pydefect, finite-size charge corrections, 13 runs: 2 to 4 s each on 4 vCPUs, summing to 35 s.", "Its runs, timed or not, include those on the perfect crystal, and the semilocal search for the defect's structures."]}}